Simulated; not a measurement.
{"formula": "Sr2Pd3", "space_group": "Immm", "property": "relaxed structure and formation energy", "method": {"name": "r²SCAN", "program": "dft", "known_error": "On alloys and other crystals with few anions or none in our tests, it missed measured formation enthalpies by 0.05 eV per atom and volumes by 1.5% on average. Its competing phases and elements may have used any of our builds. Put on one zero, their energies agreed within 0.13 meV per atom in nine of ten, but about one magnetic run in fifty ended in another state."}, "notes": ["A learned potential took the relaxation's first steps, and DFT finished it. No distortion of lower symmetry was looked for, except any that an order of spins or orbitals brings, so the crystal may be unstable against one.", "The hull is built from a list of measured and predicted phases of these elements, in the same method. Most of those were relaxed by a learned potential and then loosely by DFT, which in a few left the potential's cell as it was.", "In our tests the cohesive energies of 22 transition metals missed by 0.4 eV per atom on average, and a compound carries its elements' errors in proportion.", "The states at the Fermi level are averaged over about 0.1 eV.", "A label such as Pd1 counts that element's sites, in the structure's order."], "structure": {"cell": {"a": 4.628, "b": 5.606, "c": 8.996}, "sites": [["Sr", "4i", 0, 0, 0.302], ["Pd", "2b", 0, 0.5, 0.5], ["Pd", "4g", 0, 0.2558, 0]], "relaxed_in": "r²SCAN", "before_relaxation": {"source": "a calculated one from the Alexandria database", "space_group": "Immm", "cell": {"a": 4.662, "b": 5.688, "c": 9.046}, "sites": [["Sr", "4i", 0, 0, 0.3019], ["Pd", "2b", 0, 0.5, 0.5], ["Pd", "4g", 0, 0.256, 0]]}}, "values": {"formation_energy_eV_per_atom": -0.624, "energy_above_hull_meV_per_atom": 20, "cohesive_energy_eV_per_atom": 3.8, "band_gap_eV": 0.0, "states_at_fermi_level_per_eV_per_atom": 0.32, "unenhanced_sommerfeld_coefficient_mJ_per_K2_per_mol_of_atoms": 0.75, "density_g_per_cm3": 7.04, "volume_Å3_per_atom": 23.34, "magnetic_order": "none", "dimensions_of_bonding": 3, "is_polar": false, "nearest_neighbours_Å": {"Pd–Pd": 2.72, "Sr–Pd": 3.07}, "neighbours": {"Sr": "10 Pd at 3.07 to 3.57 Å and 5 Sr (1 at 3.56 and 4 at 3.75 Å)", "Pd1": "4 Pd at 2.72 Å and 8 Sr (4 at 3.32 and 4 at 3.57 Å) [icosahedron]", "Pd2": "4 Pd (2 at 2.72, 1 at 2.74 and 1 at 2.87 Å) and 6 Sr (2 at 3.07 and 4 at 3.23 Å)"}, "lowest_mixture_of_other_formulas": [{"formula": "SrPd2", "space_group": "Fd-3m", "share_of_atoms": 0.6, "formation_energy_eV_per_atom": -0.661, "structure_is_from": "the Materials Project"}, {"formula": "SrPd", "space_group": "Cmcm", "share_of_atoms": 0.4, "formation_energy_eV_per_atom": -0.606, "structure_is_from": "the Materials Project"}], "energy_above_that_mixture_meV_per_atom": 15}, "notes_on_the_results": {"notes": ["The formation energy is relative to fcc Sr (ferromagnetic in r²SCAN, unlike the real metal; the moments lower that metal by about 8 meV per Sr atom) and fcc Pd (ferromagnetic in r²SCAN, unlike the real metal; the moments lower that metal by about 10 meV per Pd atom).", "The crystal lies 20 meV per atom above another structure of this formula, one from OQMD in space group Cmce. That structure has a formation energy of −0.644 eV per atom and 23.4 Å³ per atom, and is listed with 10 atoms in its primitive cell. On its own mesh of k-points, that structure's gap is zero in r²SCAN.", "No lower state came from starting with parallel spins."]}, "run_times": {"relaxation_and_ground_state": ["The learned potential PET-MAD, first guess at the structure, which DFT may not use (5 atoms): 13 s on 4 vCPUs (Intel Xeon).", "r²SCAN single point, 5 runs (5 atoms): from 6 s (256 k-points, light settings) to 13 s (784 k-points) on 4 vCPUs, summing to 50 s.", "r²SCAN relaxation (5 atoms, 320 k-points, 5 steps): 13 s on 4 vCPUs (Intel Xeon).", "r²SCAN relaxation (5 atoms, 784 k-points, 4 steps): 9 s on 16 vCPUs (AMD EPYC).", "r²SCAN single point with band energies (5 atoms, 432 k-points, bands at 322 k-points): 25 s on 4 vCPUs (AMD EPYC).", "Together these used 9.1 vCPU-minutes."]}}